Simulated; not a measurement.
{"fragment": "Si3H8", "formula": "Si3H8", "covered_by": "Si*, 21 in the cell, or 13.7 a nm²", "face": "NbSi₂(10-12)", "about": "Part of a network of reactions for the thermal atomic layer deposition of NbSi2 on itself. The slab was cut from the crystal at rev-vdW-DF2's lattice (a = 4.810, c = 6.607 Å), and is 7.6 Å thick, with its lowest 52% of atoms held and Si outermost. In rev-vdW-DF2 it had the lowest surface energy, by only 1 to 3%, of 24 endings of 6 low-index faces that aren't polar, each in its smallest cell, at chemical potentials midway between those of the film's equilibria with its two neighbouring solids. In rev-vdW-DF2's tests of this slab with Cl, CO and an adatom, a finer k-mesh than the energies' moved an energy of adsorption by up to 0.006 eV (0.5%), a wider cell (where the site was the same) by 0.01 eV (1.0%), and more held layers by 0.03 eV (2.5%), where the percentages are of those energies' mean size.", "method": "Plane-wave PAW DFT in our DFT code. rev-vdW-DF2 made the structures and vibrations, from starts that learned potentials proposed, and r²SCAN+rVV10, optB88-vdW and RPBE are single points on those structures. optB88-vdW is close kin to rev-vdW-DF2, so their agreement shows little. RPBE has no dispersion, so it binds large fragments too weakly, to the slab and to each other. A star marks what is adsorbed. Energies are electronic, with no zero-point energy unless they say so. PET-MAD ran with D3 dispersion. The slab is Nb27Si60, with its lowest 45 atoms held, in a cell of 1.53 nm² by 27.5 Å, with a dipole correction. Its k-mesh is 2×2 shifted for structures and 3×3 shifted for energies, which are extrapolated from a Gaussian smearing of 0.2 eV. Each energy had a search for lower electronic states. rev-vdW-DF2's also tested for a magnet, and the other methods have spin only where it found one. In a bond or a structure the slab's atoms are marked (s) and the layer's (l), and z is from the slab's highest atom under the layer alone. Atoms count as bonded within 1.22 times the sum of their covalent radii plus 0.1 Å, and hollows of different stacking aren't told apart. Wavenumbers are with the slab held still, so by the reduced mass the stretch of a bond to one of its atoms is too low, by up to about half where that atom is much the lighter. The layer is held still too, so the stretch of a heavy atom's bond to one of its light atoms can be several times too low. The layer serves as the surface. Its atoms stay near their places in the lowest arrangement found in which all touch the slab, and none of the slab's moves by over about 1.8 Å. Each energy is taken against that layer alone. Whatever the equation names is added to the whole layer. Whether such a layer would form, or last at a process's temperature, isn't tested here.", "the_layer_alone_in_rev-vdW-DF2": {"copies_by_their_bonds": {"Si to 1 Nb and 1 Si": 9, "Si to 1 Si": 4, "Si to 2 Nb and 2 Si": 2, "Si to 1 Nb and 3 Si": 2, "Si to 1 Nb and 2 Si": 2, "Si to 2 Nb and 1 Si": 1, "Si to 2 Si": 1}, "contacts_of_bonding_length_between_copies": {"Si–Si": 29}}, "known_errors": ["Against 9 binding energies of H, O and small molecules on Ru, Rh and Ir, derived from measurements, the mean absolute error was 0.33 eV (29% of the mean size) in rev-vdW-DF2, 0.49 (43%) in r²SCAN+rVV10, 0.33 (29%) in optB88-vdW and 0.29 (25%) in RPBE. In rev-vdW-DF2, all of them were too strong. RPBE's error is mostly that of NH₃ and two alkanes, which it binds too weakly or not at all. In rev-vdW-DF2, 7 differences between them of over 0.2 eV (0.61 on average) were 25% off, and 100% had the right sign. So rev-vdW-DF2 missed our pass mark (0.2 eV and 25%, with differences under 50% off and 85% right in sign). Trends between faces are barely tested. No measured case had a halogen, a precursor or a large ligand, or was on Mo or a compound.", "That check is of clean faces. Among spectators only two values were checked, water's binding among O on Ru and CO's barrier to burning among O on Rh (with 0.44 of a layer, against the measured 0.5), and the mean absolute error was 0.18 eV (20% of the mean size) in rev-vdW-DF2, 0.33 (37%) in r²SCAN+rVV10, 0.18 (21%) in optB88-vdW and 0.27 (30%) in RPBE. These are too few for a pass.", "A lower arrangement may exist. A fragment that is no step's reactant has seldom had such a start.", "Of 161 random states and tops on covered faces, a search twice as long from another seed found one lower by over 0.1 eV for 29 (18%), by 1.12 eV at most, and only a higher one for 25. It found one for 1 of the 2 that had none.", "In 14 random cases with no spin in the narrower cells, VASP's r²SCAN+rVV10 gave the saddles' heights over their two ends within 0.008 eV of this program's on average (1.0% of their mean size), and 0.04 eV at worst."], "search": "The learned potential PET-MAD relaxed 112 starts, and then 64 changes to the lowest. The starts brought the free molecule down onto the layer, so a lower form may lie behind a barrier. Another learned potential relaxed the lowest again, with more starts. DFT relaxed 5 of the proposed structures.", "reaction": "Si3H8(g) → Si3H8*", "its_energy_eV": {"covered": {"rev-vdW-DF2": -0.6, "r²SCAN+rVV10": -0.55, "optB88-vdW": -0.71, "RPBE": 0.35, "range": "1.06 eV, 192% of their mean size (0.16 eV without RPBE)", "signs": "differ, but only by RPBE's"}, "clean": {"rev-vdW-DF2": -1.53, "r²SCAN+rVV10": -1.59, "optB88-vdW": -1.12, "RPBE": -0.16}}, "rise_from_the_clean_face_eV": {"rev-vdW-DF2": 0.93, "r²SCAN+rVV10": 1.04, "optB88-vdW": 0.41, "RPBE": 0.51, "range": "0.63 eV, 87% of their mean size (0.63 eV without RPBE)", "signs": "agree"}, "in_rev-vdW-DF2": {"bonded": "no bond to the slab", "bonded_on_the_clean_face": "Si to 2 Nb and 1 Si (×2); H to 1 Nb (×4); Si to 1 Si", "bonds_to_the_slab_Å": "none, and the nearest contact is 2.78 Å", "own_bonds_Å": {"Si1–H2": 1.49, "Si1–H3": 1.5, "Si1–H4": 1.5, "Si1–Si5": 2.35, "Si5–H6": 1.5, "Si5–H7": 1.5, "Si5–Si8": 2.35, "Si8–H9": 1.5, "Si8–H10": 1.49, "Si8–H11": 1.5}, "bader_charge_e": -0.05, "bader_charges_e": {"Si1": 1.95, "Si5": 1.23, "Si8": 1.95}, "work_function_eV": {"the_layer_alone": 4.68, "with_it": 4.61}, "wavenumbers_cm-1": "28 37 43 53 58 92 106 125 134 325 368 408 415 449 537 567 667 678 831 837 878 903 908 912 914 2104 2113 2133 2137 2146 2146 2150 2155", "structure_Å": "Si1 0.00 0.00 5.08; H2 0.14 0.17 6.56; H3 1.25 -0.62 4.55; H4 -1.15 -0.92 4.81; Si5 -0.35 2.09 4.07; H6 -1.76 2.53 4.28; H7 -0.15 1.95 2.59; Si8 1.13 3.75 4.84; H9 2.54 3.31 4.67; H10 0.88 4.00 6.30; H11 0.92 5.03 4.10"}, "notes": ["Si3H8* is bound differently on the clean face (Si to 2 Nb and 1 Si (×2); H to 1 Nb (×4); Si to 1 Si), so the two faces' values are of unlike states."], "doubts": ["Some of these results are doubtful; see the notes after them."], "notes_on_the_results": {"doubts": ["In rev-vdW-DF2 2 of 5 starts of Si3H8* on the clean face didn't stay as they were. The lowest of those became SiH3SiH2* + SiH2* + H*, 0.49 eV below the given state, which may be short-lived.", "On PET-MAD 33 of 112 starts of Si3H8* on the clean face broke up, so it may split as it lands. Its state is only the lowest that stayed whole."]}, "run_times": ["a search for a fragment's layers with the learned potential PET-MAD (120 atoms): 4,608 s on 16 vCPUs (AMD EPYC).", "anneals by molecular dynamics, and relaxations with a learned potential, and not DFT (108 atoms): 109 s on one shared H100.", "relaxations with a learned potential, and not DFT, 2 runs (108 to 119 atoms): 1 to 31 s each on one shared H100.", "rev-vdW-DF2 relaxation of a slab in our DFT code, 9 runs (108 to 119 atoms): 69 to 444 s each on 16 vCPUs (AMD EPYC, Intel Xeon).", "rev-vdW-DF2 single point on a slab in our DFT code, with a search for lower electronic states, 4 runs (108 to 119 atoms): 25 to 293 s each on 16 vCPUs (AMD EPYC).", "a search for a fragment's poses with the learned potential PET-MAD (119 atoms): 1,055 s on 16 vCPUs (Intel Xeon).", "r²SCAN+rVV10 single point on a slab in our DFT code, with a search for lower electronic states, 2 runs (108 to 119 atoms): 224 to 526 s each on 16 vCPUs (Intel Xeon).", "optB88-vdW single point on a slab in our DFT code, with a search for lower electronic states, 2 runs (108 to 119 atoms): 60 to 140 s each on 16 vCPUs (AMD EPYC, Intel Xeon).", "RPBE single point on a slab in our DFT code, with a search for lower electronic states, 2 runs (108 to 119 atoms): 46 to 109 s each on 16 vCPUs (AMD EPYC, Intel Xeon).", "rev-vdW-DF2 force constants of an adsorbate by finite differences in our DFT code, 2 runs (119 atoms): 850 to 979 s each on 16 vCPUs (AMD EPYC, Intel Xeon)."]}